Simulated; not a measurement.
{"formula": "Y5Ir4In", "space_group": "P4/mmm", "property": "Mössbauer parameters", "of": {"nucleus": "193Ir"}, "method": {"name": "r²SCAN", "program": "dft", "known_error": "These runs use's own PAW data, which differ from the ground state's."}, "notes": ["Spin–orbit coupling is left out, which can move the gradients at and beside Ir and In. In our tests it moved some heavy elements' by next to nothing, and Bi's in Bi₂Se₃ by over half."], "values": {"sites": {"Ir1": {"isomer_shift_mm_per_s": 1.38, "quadrupole_splitting_mm_per_s": 0.97, "Vzz_1e21_V_per_m2": 6.31, "asymmetry": 0, "Vzz_axis": "along c"}, "Ir2": {"isomer_shift_mm_per_s": 1.49, "quadrupole_splitting_mm_per_s": 1.12, "Vzz_1e21_V_per_m2": 7.26, "asymmetry": 0, "Vzz_axis": "along c"}}, "mean_isomer_shift_mm_per_s": 1.43}, "structure": {"cell": {"a": 3.358, "c": 18.944}, "sites": [["Y", "1a", 0, 0, 0], ["Y", "2g", 0, 0, 0.1856], ["Y", "2g", 0, 0, 0.371], ["Ir", "2h", 0.5, 0.5, 0.0932], ["Ir", "2h", 0.5, 0.5, 0.2812], ["In", "1d", 0.5, 0.5, 0.5]], "relaxed_in": "r²SCAN", "starting_structure": "a calculated one from the Alexandria database"}, "ground_state": {"method": "r²SCAN", "program": "dft", "energy_above_hull_meV_per_atom": 23, "magnetic_order": "none", "kind_of_order_is_decided_in_this_method": false}, "notes_on_the_results": {"notes": ["The parameters are for atoms at rest. Velocities are for the γ ray of 73 keV. The splitting has the sign of eQVzz, for the ground level's tabulated quadrupole moment Q of +751 mb (Stone, IAEA, INDC(NDS)-0833, 2021). A site's number counts its element's sites in the structure's order.", "By Löwdin's projections in the DFT code, Ir1's d orbitals hold 8.14 electrons, and dxy + dx²−y² − (dxz + dyz)/2 − dz² is −0.06, with z along the axis of Vzz; Ir2's d orbitals hold 8.12 electrons, and dxy + dx²−y² − (dxz + dyz)/2 − dz² is −0.08, with z along the axis of Vzz. These counts move charge from anions to cations, so they compare only between sites with like neighbours, and to about 0.03 electron. A positive imbalance makes Vzz more positive, but uneven p orbitals, which aren't counted, often outweigh it.", "The isomer shift is against Ir metal, from the density at the nucleus by a straight line that is fitted to the measured shifts of 7 sites. So few sites make the known error itself unsure, and five of them are complex ions, which we calculated in salts of our own choice."]}, "run_times": {"this_property": ["r²SCAN single point with electric field gradients (10 atoms, 1,734 k-points): 96 s on 4 vCPUs (Intel Xeon).", "r²SCAN single point with electric field gradients on a coarser k-mesh as a check (10 atoms, 900 k-points): 66 s on 4 vCPUs (Intel Xeon).", "r²SCAN single point (10 atoms, 484 k-points): 56 s on 4 vCPUs (Intel Xeon).", "Together these used 15 vCPU-minutes."]}}